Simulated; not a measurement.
{"formula": "RbNa2In3Br6", "space_group": "C2/m", "property": "relaxed structure and formation energy", "method": {"name": "r²SCAN+rVV10", "program": "dft"}, "notes": ["A learned potential took the relaxation's first steps, and DFT finished it. No distortion of lower symmetry was looked for, except any that an order of spins or orbitals brings, so the crystal may be unstable against one.", "The hull is built from a list of measured and predicted phases of these elements, in the same method. Most of those were relaxed by a learned potential and then loosely by DFT, which in a few left the potential's cell as it was.", "A label such as In1 counts that element's sites, in the structure's order.", "The formation energy is relative to bcc Rb, bcc Na, fcc In and solid Br₂.", "Our list of phases has no other structure of this formula, so none was compared.", "The gap of a halide in r²SCAN+rVV10 is typically 25 to 35% too narrow, by our tests."], "values": {"formation_energy_eV_per_atom": -1.246, "energy_above_hull_meV_per_atom": 61, "cohesive_energy_eV_per_atom": 2.91, "band_gap_eV": 2.7, "gap_is_direct": true, "least_direct_gap_eV": 2.7, "density_g_per_cm3": 4.02, "volume_Å3_per_atom": 32.91, "magnetic_order": "none", "dimensions_of_bonding": 3, "is_polar": false, "nearest_neighbours_Å": {"Na–Br": 2.84, "In–Br": 2.96, "Rb–Br": 3.29}, "neighbours": {"Rb": "6 Br (4 at 3.29 and 2 at 3.59 Å) [RbBr₆ octahedron, angles 76 to 104°]", "Na": "6 Br at 2.84 to 3.08 Å [NaBr₆ octahedron, angles 87 to 94°]", "In1": "6 Br (4 at 3.20 and 2 at 3.39 Å) [InBr₆ octahedron, angles 79 to 101°]", "In2": "5 Br (1 at 2.96, 2 at 3.23 and 2 at 3.45 Å) [1 more Br at 3.76 Å]", "Br1": "3 Na (1 at 2.89 and 2 at 3.08 Å) and 3 In (2 at 3.23 and 1 at 3.39 Å)", "Br2": "3 In (1 at 2.96 and 2 at 3.45 Å), 2 Na at 3.05 Å and 1 Rb at 3.59 Å", "Br3": "1 Na at 2.84 Å, 2 In at 3.20 Å and 2 Rb at 3.29 Å"}, "lowest_mixture_of_other_formulas": [{"formula": "RbInBr3", "space_group": "P-3", "share_of_atoms": 0.417, "formation_energy_eV_per_atom": -1.4, "structure_is_by_analogy": true}, {"formula": "NaBr", "space_group": "Fm-3m", "share_of_atoms": 0.333, "formation_energy_eV_per_atom": -1.8, "structure_is_from": "the Materials Project"}, {"formula": "InBr", "space_group": "Cmcm", "share_of_atoms": 0.167, "formation_energy_eV_per_atom": -0.741, "structure_is_from": "the Materials Project"}, {"formula": "In", "share_of_atoms": 0.083}], "energy_above_that_mixture_meV_per_atom": 61}, "structure": {"cell": {"a": 19.851, "b": 4.458, "c": 9.126, "beta": 102.05}, "sites": [["Rb", "2a", 0, 0, 0], ["Na", "4i", 0.3236, 0, 0.6566], ["In", "2c", 0, 0, 0.5], ["In", "4i", 0.3365, 0, 0.1752], ["Br", "4i", 0.1749, 0, 0.5751], ["Br", "4i", 0.1839, 0, 0.1192], ["Br", "4i", 0.47, 0, 0.7291]], "relaxed_in": "r²SCAN+rVV10", "before_relaxation": {"source": "a calculated one from the Alexandria database", "space_group": "C2/m", "cell": {"a": 20.239, "b": 4.602, "c": 9.352, "beta": 103.14}, "sites": [["Rb", "2a", 0, 0, 0], ["Na", "4i", 0.3275, 0, 0.6595], ["In", "2c", 0, 0, 0.5], ["In", "4i", 0.3315, 0, 0.1779], ["Br", "4i", 0.1757, 0, 0.5754], ["Br", "4i", 0.1774, 0, 0.1151], ["Br", "4i", 0.4776, 0, 0.7302]]}}, "notes_on_the_results": {"notes": ["Through its 6 Br, Na shares edges with 4 Na and 6 In, and corners with 5 In. Through its 6 Br, In1 shares edges with 4 Na and 2 In, and corners with 2 Na and 4 In (In–Br–In 86°). Through its 5 Br, In2 shares edges with 4 Na and 4 In, and corners with 4 Na and 2 In (In–Br–In 86°). That count leaves out Rb.", "No moments survive from a start with parallel spins.", "The band gap is direct, at the zone-boundary point k = (1, 0, −0.5). Here k is in the reciprocal axes of the conventional cell."], "on_the_method": {"known_error": "On compounds with a large volume per atom in our tests, it missed measured formation enthalpies by 0.06 eV per atom and volumes by 1.7% on average. Its competing phases and elements may have used any of our builds. Put on one zero, their energies agreed within 0.13 meV per atom in nine of ten, but about one magnetic run in fifty ended in another state."}}, "run_times": {"relaxation_and_ground_state": ["The learned potential PET-MAD, first guess at the structure, which DFT may not use (12 atoms): 12 s on 4 vCPUs (AMD EPYC).", "r²SCAN+rVV10 single point (12 atoms, 25 k-points, spin-polarised): 22 s on 4 vCPUs (Intel Xeon).", "r²SCAN+rVV10 relaxation, 2 runs (12 atoms): 15 s (108 k-points, 2 steps) and 22 s (25 k-points, 10 steps) on 16 vCPUs (Intel Xeon).", "r²SCAN+rVV10 single point with band energies, 2 runs (12 atoms, 24 k-points): 13 s (bands at 80 k-points) and 13 s (bands at 37 k-points) on 16 vCPUs (Intel Xeon).", "r²SCAN+rVV10 single point with band energies (12 atoms, 24 k-points, bands at 17 k-points): 17 s on 4 vCPUs (Intel Xeon).", "Together these used 20 vCPU-minutes."]}}